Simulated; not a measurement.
{"material": "amorphous SiO₂/largely crystalline HfO₂ with an oxide layer of 50% Sc and 50% Tc", "family": "dipole layers between amorphous silica and largely crystalline hafnia", "design": {"dopant": "Sc", "codopant": "Tc", "share": 50}, "added_cations_1e14_per_cm2": {"Sc": 3.63, "Tc": 3.63}, "method": "Learned potentials made this structure. NEP89 quenched the two films, and PET-MAD relaxed them, and then, with every mass set to 25 u, melted the middle of the stack at 5000 K, held it at 3200 K for 4.5 ps, cooled it to 1400 K in 9 ps and then to 100 K, and relaxed it. r²SCAN at 500 eV (PAW, Γ point, dipole correction) then relaxed it for up to 12 steps, towards 0.12 eV/Å. Atoms tagged 0 stayed where the potentials put them, and those tagged 2 moved as one body. The undoped stacks' and crystalline oxides' values were calculated beforehand in the DFT code, with the same PAW files. A threshold shift is the vacuum step of a blank, which is the same stack with a layer of HfO₂, less this stack's. In trials with Tc alone, no chain of bonds joined the silica to the hafnia in 8 of 11 cells. The shift of such a cell is that of two separate faces with the oxide between them, and not of a bonded gate stack.", "check_against_measurements": "This method missed its check: for six elements, differences between mean shifts were 0.32 V off, where 0.25 was allowed and predicting no change gives 0.44. That supports a large change's direction, and not its size. The other quantities are unchecked. Measured with Sc alone, in other stacks: −0.05 V for a whole film of its oxide, with fixed charge taken out (Adachi et al., ECS Transactions 11(4), 157, 2007). No measured shift was compared for Tc.", "limits": "There is no silicon channel, gate metal or fixed charge, and the layer was put at the interface by hand. The potentials have no explicit long-range electrostatics. PET-MAD's energies favour large dipoles more than r²SCAN's do, so it probably exaggerates differences between layers. The slab's free faces can set its gap. The melt's height is fixed by an assumed volume for each oxide, which the added thickness mostly repeats.", "note": "This is one small glass. Its step scatters from glass to glass by 0.6 to 1.2 V, depending on the layer, so only the mean of many is a prediction. A state's shares are as the DFT code divides it among the atoms, and another division would give other shares.", "zero_of_the_shifts": "The blank only adds HfO₂ to HfO₂, which should shift nothing, yet its vacuum step lies 0.26 ± 0.05 V from that of the stack with no layer, for an unknown cause. So the zero of these shifts is unsure by about that much, and those from the blank were mostly more negative than the measured ones. This layer's mean shift is negative from the blank and positive from the stack with no layer, so the calculation doesn't show which way it moves a threshold.", "threshold_shift_of_all_cells_V": {"mean": -0.241, "standard_error": 0.084, "cells": 105, "mean_from_the_stack_with_no_layer": 0.039}, "r2SCAN": {"vacuum_step_hafnia_less_silica_eV": -2.847, "slab_gap_eV": 0.411, "highest_filled_state_shares": {"O": 0.95, "Si": 0.03, "Hf": 0.0, "Sc": 0.01, "Tc": 0.0}, "lowest_empty_state_shares": {"O": 0.48, "Si": 0.01, "Hf": 0.02, "Sc": 0.0, "Tc": 0.49}, "threshold_shift_V": 1.288, "largest_force_left_eV_per_angstrom": 0.097, "dopants": {"Sc": {"effective_coordination_number": 4.59, "oxygen_bond_angstrom": 2.042, "share_of_its_oxygens_on_Si": 0.33, "share_of_its_oxygens_on_Hf": 0.5}, "Tc": {"effective_coordination_number": 4.1, "oxygen_bond_angstrom": 1.741, "share_of_its_oxygens_on_Si": 0.11, "share_of_its_oxygens_on_Hf": 0.33}}, "Si_O_Si_bridges": 44, "oxygens_on_one_Si": 8, "O_O_bonds": 0}, "structure_from_the_learned_potentials": {"cell_angstrom": [10.5, 10.5, 31.0], "elements": "O O Si O O O O Si Si O O Si O O O Si O O Si Si Si O O Si O O O Si O O Si Si O O O O O Si Si O O O Si Si O O Si O O Si O O O O O O O O O Si O Si Si O O O O Si Si O O Si O Hf O Hf O Hf Hf O O Hf Hf O O O O Hf O O O O O O O Hf O Hf O Hf O Hf O O Hf O O Hf O O O Hf O Hf O O O O O Hf O O O Hf O O O O Hf Hf O Hf Hf Hf O O O Hf O O O O O Hf O Sc O O O O O Tc O Tc O O O O Tc O Tc O O Sc O O O Sc O O O Sc", "tags": "0111010001010011100100100000110011000100101011101110101000011010111101111122111211212222112221121111121221112222222211111211121212211212222112221111111111111111111111111111", "positions_angstrom": [[2.293, 9.936, 7.398], [7.975, 0.582, 9.867], [2.821, 5.35, 12.541], [3.334, 4.805, 16.007], [10.026, 10.475, 7.604], [7.818, 6.431, 10.538], [7.614, 9.796, 6.295], [3.198, 8.731, 6.804], [0.568, 2.601, 8.871], [5.032, 2.452, 15.294], [9.346, 1.275, 5.507], [3.007, 10.275, 13.065], [1.461, 1.271, 8.879], [9.196, 4.045, 5.638], [5.452, 3.084, 12.553], [6.31, 6.109, 10.0], [3.927, 5.983, 13.54], [6.15, 9.936, 8.45], [1.002, 10.329, 8.298], [6.723, 3.776, 11.79], [3.392, 6.002, 7.68], [3.493, 7.612, 7.957], [7.313, 4.962, 12.719], [0.441, 7.893, 6.004], [5.853, 1.203, 6.489], [0.282, 7.858, 7.645], [1.754, 5.787, 7.747], [6.083, 5.442, 6.946], [5.341, 7.203, 10.646], [5.624, 0.03, 10.925], [0.398, 6.431, 8.456], [9.341, 2.633, 6.427], [6.114, 4.518, 10.464], [3.613, 2.75, 10.692], [2.081, 8.043, 5.732], [0.166, 2.857, 7.329], [4.703, 9.292, 6.322], [3.065, 4.089, 9.909], [6.062, 10.117, 6.834], [10.09, 9.16, 5.423], [2.862, 7.06, 21.774], [6.029, 2.026, 8.949], [0.281, 6.881, 11.686], [9.2, 10.286, 6.198], [0.771, 9.55, 9.712], [1.541, 3.759, 9.464], [0.491, 9.921, 11.271], [9.614, 5.577, 7.86], [9.861, 0.577, 11.551], [3.908, 2.704, 12.297], [9.781, 2.552, 9.828], [6.267, 6.156, 8.389], [1.048, 2.877, 18.755], [4.55, 5.86, 6.479], [1.806, 10.478, 12.025], [10.116, 6.56, 5.492], [7.469, 5.895, 6.173], [5.995, 3.833, 6.95], [8.076, 2.392, 7.407], [6.364, 0.538, 9.626], [1.489, 6.245, 12.588], [9.087, 5.544, 6.283], [8.853, 1.596, 10.745], [3.85, 4.76, 8.65], [0.17, 8.477, 11.915], [9.512, 6.248, 12.418], [3.171, 5.3, 10.978], [7.918, 6.405, 12.187], [6.465, 2.39, 7.432], [7.853, 2.603, 11.555], [0.44, 6.554, 10.067], [4.161, 5.984, 15.129], [5.359, 6.592, 17.789], [4.953, 0.559, 21.408], [4.623, 0.566, 23.568], [8.115, 1.828, 25.147], [5.595, 5.199, 15.503], [1.217, 3.556, 20.907], [3.231, 1.256, 18.849], [6.361, 2.979, 25.576], [4.431, 4.363, 20.005], [8.389, 1.639, 21.616], [9.861, 4.413, 24.045], [9.215, 8.995, 19.134], [4.622, 5.816, 23.562], [9.868, 0.537, 25.521], [1.112, 0.571, 23.563], [4.617, 7.075, 25.144], [2.624, 8.2, 18.334], [3.342, 0.186, 17.048], [9.871, 8.228, 25.574], [8.118, 8.544, 23.761], [4.62, 8.542, 23.755], [9.718, 9.994, 21.916], [9.438, 1.252, 17.684], [4.616, 1.828, 25.147], [10.079, 4.646, 21.96], [8.198, 5.458, 21.343], [6.299, 2.056, 21.743], [4.357, 5.681, 21.44], [7.049, 10.476, 16.471], [1.113, 1.828, 25.146], [8.193, 3.406, 20.655], [1.112, 3.295, 23.754], [1.114, 7.079, 25.141], [2.529, 1.857, 20.783], [7.921, 0.507, 20.106], [8.218, 8.888, 20.919], [6.372, 0.537, 25.519], [4.615, 3.29, 23.752], [2.865, 5.786, 25.506], [9.868, 9.665, 24.047], [8.111, 5.821, 23.564], [2.864, 4.409, 24.042], [8.113, 3.294, 23.756], [1.107, 5.819, 23.561], [6.286, 4.77, 21.911], [9.458, 7.204, 21.483], [7.954, 6.98, 17.719], [6.121, 3.42, 20.085], [3.508, 2.685, 17.321], [2.865, 8.226, 25.572], [2.7, 4.43, 21.986], [3.255, 8.402, 20.22], [2.983, 9.924, 21.914], [6.366, 5.786, 25.52], [1.084, 5.374, 20.049], [6.365, 8.227, 25.577], [2.671, 8.878, 16.372], [6.371, 9.661, 24.05], [8.123, 0.57, 23.565], [1.138, 0.21, 21.265], [0.882, 6.592, 21.564], [6.364, 4.412, 24.046], [8.994, 9.526, 14.648], [9.863, 2.98, 25.574], [2.865, 0.536, 25.514], [8.117, 7.076, 25.148], [2.864, 2.977, 25.572], [6.39, 9.745, 21.892], [7.127, 5.258, 19.455], [1.118, 8.545, 23.75], [9.862, 5.787, 25.516], [2.868, 9.661, 24.047], [3.614, 1.345, 13.186], [0.634, 8.876, 18.57], [6.543, 10.321, 13.634], [1.129, 2.079, 16.046], [4.175, 10.115, 19.73], [7.175, 7.678, 12.79], [5.968, 3.586, 17.77], [6.651, 6.969, 18.784], [6.682, 8.798, 19.065], [4.868, 3.733, 16.455], [7.189, 7.171, 20.783], [4.785, 7.145, 20.165], [5.074, 1.768, 19.572], [8.368, 1.685, 14.636], [7.739, 0.125, 14.811], [2.546, 10.195, 14.661], [0.057, 2.531, 17.341], [3.821, 7.435, 15.663], [0.779, 8.857, 16.622], [5.69, 8.729, 11.884], [3.973, 9.074, 12.784], [9.704, 3.906, 16.951], [10.433, 1.954, 21.333], [7.924, 10.253, 18.257], [1.148, 8.49, 20.6], [2.834, 3.757, 13.0], [1.403, 0.164, 19.226], [3.112, 1.468, 15.511]]}, "structure_after_r2SCAN": {"cell_angstrom": [10.5, 10.5, 31.0], "elements": "O O Si O O O O Si Si O O Si O O O Si O O Si Si Si O O Si O O O Si O O Si Si O O O O O Si Si O O O Si Si O O Si O O Si O O O O O O O O O Si O Si Si O O O O Si Si O O Si O Hf O Hf O Hf Hf O O Hf Hf O O O O Hf O O O O O O O Hf O Hf O Hf O Hf O O Hf O O Hf O O O Hf O Hf O O O O O Hf O O O Hf O O O O Hf Hf O Hf Hf Hf O O O Hf O O O O O Hf O Sc O O O O O Tc O Tc O O O O Tc O Tc O O Sc O O O Sc O O O Sc", "tags": "0111010001010011100100100000110011000100101011101110101000011010111101111122111211212222112221121111121221112222222211111211121212211212222112221111111111111111111111111111", "positions_angstrom": [[2.293, 9.936, 7.398], [7.924, 0.569, 9.955], [2.815, 5.376, 12.539], [3.155, 5.218, 15.922], [10.026, 10.475, 7.604], [7.79, 6.574, 10.547], [7.614, 9.796, 6.295], [3.198, 8.731, 6.804], [0.568, 2.601, 8.871], [4.865, 2.92, 15.356], [9.346, 1.275, 5.507], [3.041, 10.423, 12.948], [1.461, 1.271, 8.879], [9.196, 4.045, 5.638], [5.573, 3.178, 12.545], [6.313, 6.149, 9.99], [3.849, 6.196, 13.478], [6.15, 9.936, 8.45], [1.002, 10.329, 8.298], [6.854, 3.845, 11.774], [3.392, 6.002, 7.68], [3.493, 7.612, 7.957], [7.407, 5.046, 12.704], [0.441, 7.893, 6.004], [5.853, 1.203, 6.489], [0.282, 7.858, 7.645], [1.754, 5.787, 7.747], [6.083, 5.442, 6.946], [5.28, 7.188, 10.634], [5.516, 0.049, 10.891], [0.398, 6.431, 8.456], [9.341, 2.633, 6.427], [6.225, 4.551, 10.449], [3.673, 2.803, 10.672], [2.081, 8.043, 5.732], [0.166, 2.857, 7.329], [4.703, 9.292, 6.322], [3.053, 4.108, 9.892], [6.062, 10.117, 6.834], [10.09, 9.16, 5.423], [2.906, 7.722, 21.676], [6.029, 2.026, 8.949], [0.312, 6.931, 11.688], [9.2, 10.286, 6.198], [0.774, 9.536, 9.696], [1.528, 3.756, 9.5], [0.578, 9.961, 11.239], [9.614, 5.577, 7.86], [9.882, 0.539, 11.55], [4.059, 2.8, 12.234], [9.78, 2.517, 9.819], [6.267, 6.156, 8.389], [0.785, 3.654, 18.586], [4.55, 5.86, 6.479], [1.902, 10.675, 11.858], [10.116, 6.56, 5.492], [7.469, 5.895, 6.173], [5.995, 3.833, 6.95], [8.076, 2.392, 7.407], [6.328, 0.543, 9.623], [1.39, 6.089, 12.594], [9.087, 5.544, 6.283], [8.869, 1.577, 10.759], [3.85, 4.76, 8.65], [0.48, 8.519, 11.965], [9.476, 6.522, 12.445], [3.174, 5.298, 10.989], [7.891, 6.539, 12.19], [6.465, 2.39, 7.432], [7.947, 2.645, 11.589], [0.424, 6.569, 10.077], [3.951, 6.396, 15.064], [5.446, 7.459, 17.581], [5.012, 1.242, 21.286], [4.659, 1.26, 23.444], [8.151, 2.522, 25.023], [5.402, 5.695, 15.584], [1.241, 4.25, 20.742], [3.269, 1.761, 18.715], [6.397, 3.673, 25.452], [4.477, 5.009, 19.885], [8.426, 2.33, 21.494], [9.898, 5.108, 23.92], [9.266, 9.729, 19.048], [4.659, 6.51, 23.438], [9.904, 1.232, 25.397], [1.148, 1.265, 23.439], [4.653, 7.77, 25.02], [2.679, 8.867, 18.251], [3.296, 0.89, 16.797], [9.907, 8.923, 25.45], [8.155, 9.238, 23.636], [4.656, 9.237, 23.631], [9.747, 10.692, 21.79], [9.317, 1.989, 17.464], [4.652, 2.522, 25.023], [10.128, 5.347, 21.826], [8.218, 6.141, 21.214], [6.342, 2.739, 21.636], [4.396, 6.334, 21.31], [7.323, 10.644, 16.265], [1.149, 2.523, 25.021], [8.23, 4.102, 20.517], [1.148, 3.989, 23.63], [1.151, 7.773, 25.016], [2.504, 2.544, 20.541], [7.942, 1.225, 19.982], [8.231, 9.57, 20.81], [6.408, 1.232, 25.394], [4.651, 3.984, 23.628], [2.901, 6.48, 25.382], [9.904, 10.36, 23.923], [8.147, 6.516, 23.439], [2.9, 5.103, 23.917], [8.149, 3.988, 23.632], [1.143, 6.513, 23.436], [6.32, 5.446, 21.788], [9.494, 7.889, 21.347], [8.069, 7.721, 17.699], [6.157, 4.067, 19.948], [3.484, 3.491, 17.531], [2.902, 8.92, 25.448], [2.722, 5.094, 21.855], [3.296, 9.049, 20.135], [3.016, 10.641, 21.779], [6.402, 6.48, 25.396], [1.147, 6.086, 19.914], [6.402, 8.922, 25.453], [2.658, 9.433, 16.285], [6.407, 10.355, 23.925], [8.159, 1.265, 23.441], [1.151, 0.901, 21.128], [0.912, 7.268, 21.456], [6.4, 5.107, 23.922], [9.107, 9.517, 14.345], [9.899, 3.674, 25.45], [2.902, 1.231, 25.39], [8.153, 7.77, 25.024], [2.9, 3.672, 25.448], [6.429, 10.424, 21.782], [7.097, 5.951, 19.309], [1.154, 9.24, 23.626], [9.898, 6.481, 25.392], [2.905, 10.356, 23.923], [3.77, 1.434, 13.096], [0.65, 9.45, 18.489], [6.659, 10.49, 13.482], [1.138, 2.662, 15.938], [4.253, 10.732, 19.614], [7.064, 7.748, 12.812], [6.037, 4.071, 17.636], [6.695, 7.681, 18.67], [6.729, 9.514, 19.038], [4.744, 4.205, 16.491], [7.216, 7.843, 20.689], [4.822, 7.783, 20.023], [5.092, 2.405, 19.475], [8.67, 1.723, 14.368], [7.949, 0.204, 14.569], [2.425, 10.56, 14.499], [-0.022, 3.218, 17.114], [3.578, 7.854, 15.53], [0.785, 9.452, 16.556], [5.611, 8.741, 11.826], [3.947, 9.158, 12.842], [9.684, 4.55, 16.522], [10.47, 2.648, 21.215], [7.962, 10.9, 18.128], [1.195, 9.16, 20.506], [2.983, 3.792, 13.07], [1.42, 0.795, 19.079], [2.93, 1.908, 15.09]]}, "run_times": ["melt and quench of 2 cells with the learned potential PET-MAD, 64 runs (172 atoms): 2,296 to 7,483 s each on 4 vCPUs (AMD EPYC, Intel Xeon).", "r²SCAN relaxation, 128 runs (172 atoms): 174 to 1,281 s each on 16 vCPUs (AMD EPYC, Intel Xeon).", "HSE06 single point, 4 runs (172 atoms): 741 to 2,002 s each on 16 vCPUs (AMD EPYC, Intel Xeon)."]}